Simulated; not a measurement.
{"material": "amorphous Hf₅₇Ta₄₃ oxide", "nominal_atomic_percent": {"Hf": 17.73, "O": 68.9, "Ta": 13.37}, "how_its_cells_were_made": "The learned potential PET-MAD-S 1.6 cooled 6 melts of about 102 atoms (starting temperature 4300 to 4500 K) at 94 to 99 K/ps, with its pressure corrected to DFT's, to 45% of their starting temperature, and then to 300 K in a few ps. VASP, in r²SCAN+rVV10 without spin, then relaxed each glass's atoms and volume at 0 K. Springs kept the hot anions from pairing. So fast a quench leaves more disorder than a real glass has, and the composition may really crystallise or unmix.", "cell": "Number 1 of 6. One cell's values scatter about the glass's.", "atoms_in_the_cell": {"Hf": 18, "O": 71, "Ta": 14}, "structure": {"method": "A learned potential's quench, last relaxed in r²SCAN+rVV10 by our DFT code.", "cubic_cell_side_angstrom": 11.178, "positions_angstrom": {"Hf": [[0.79, 4.92, 8.12], [8.44, 10.17, 5.31], [9.8, 9.94, 0.97], [4.5, 4.13, 2.95], [6.98, 6.97, 3.85], [6.48, 10.82, 10.94], [5.88, 1.95, 8.69], [10.82, 7.78, 7.08], [8.69, 10.37, 8.55], [5.4, 1.52, 4.95], [8.81, 1.47, 3.29], [9.86, 2.13, 6.54], [1.35, 8.44, 9.79], [5.02, 5.34, 5.98], [3.06, 1.05, 10.2], [2.15, 2.05, 6.43], [1.36, 8.4, 1.97], [7.66, 7.3, 7.64]], "O": [[6.98, 3.31, 9.88], [3.38, 4.86, 1.36], [5.42, 4.0, 7.71], [10.57, 10.88, 9.02], [0.35, 1.69, 7.53], [2.67, 0.99, 8.07], [2.37, 3.78, 7.44], [10.12, 0.31, 4.5], [3.18, 8.04, 9.36], [4.94, 0.47, 9.8], [9.08, 0.33, 6.89], [10.71, 4.18, 9.49], [7.28, 0.5, 9.11], [3.42, 0.49, 1.0], [6.54, 1.47, 0.63], [8.49, 5.62, 3.8], [9.3, 6.62, 6.26], [6.28, 9.95, 1.62], [4.83, 2.12, 2.92], [5.39, 9.14, 10.52], [4.88, 5.81, 10.09], [5.13, 3.51, 5.05], [0.45, 6.81, 8.78], [1.95, 10.52, 9.73], [8.59, 2.75, 7.92], [10.79, 0.51, 0.57], [1.27, 11.03, 6.05], [5.43, 5.6, 3.83], [0.5, 4.2, 1.32], [8.36, 10.02, 10.65], [10.87, 9.44, 2.75], [0.64, 2.53, 5.02], [6.74, 6.33, 5.97], [3.79, 5.93, 7.58], [9.05, 3.16, 4.95], [8.31, 5.52, 8.43], [10.35, 9.21, 5.68], [8.13, 3.02, 2.33], [4.59, 10.92, 3.73], [1.77, 10.99, 3.33], [1.42, 8.35, 4.28], [9.39, 8.32, 8.37], [7.34, 0.7, 4.56], [5.81, 4.16, 1.42], [10.69, 2.28, 2.51], [8.3, 5.02, 0.06], [5.36, 8.23, 3.98], [0.9, 6.31, 6.26], [7.16, 7.36, 9.83], [10.56, 4.21, 6.79], [4.09, 2.78, 9.6], [3.49, 6.55, 5.16], [5.7, 7.86, 7.8], [1.69, 7.15, 0.21], [7.67, 9.37, 6.97], [1.01, 9.12, 7.79], [9.25, 2.66, 10.96], [3.31, 1.52, 4.94], [2.21, 2.5, 2.47], [0.47, 9.21, 0.3], [2.18, 4.9, 9.89], [6.79, 7.04, 1.77], [9.37, 7.83, 0.78], [11.15, 5.1, 4.11], [7.99, 8.65, 4.19], [1.41, 2.22, 10.7], [3.27, 8.9, 1.9], [5.52, 1.31, 6.87], [1.51, 6.48, 2.53], [8.71, 11.14, 2.12], [2.45, 4.52, 3.96]], "Ta": [[1.85, 5.31, 0.58], [1.01, 11.03, 8.08], [9.57, 5.03, 5.17], [7.19, 3.19, 0.72], [1.82, 6.42, 4.54], [10.97, 2.31, 0.48], [3.23, 0.95, 2.78], [8.79, 3.99, 9.32], [7.9, 6.85, 0.31], [0.83, 3.44, 3.41], [4.91, 9.39, 2.69], [0.43, 10.2, 4.48], [5.0, 7.68, 9.48], [4.01, 4.63, 8.89]]}}, "density": {"method": "The volume that VASP's r²SCAN+rVV10 gave after the learned potential's quench.", "known_error": "It was 4% from the measured density (root mean square) in 45 oxide glasses and dense films.", "g_per_cm3": 8.18}, "thermal_conductivity": {"method": "Calculated by the harmonic theory of Allen and Feldman, in r²SCAN+rVV10 without spin, by our plane-wave PAW DFT code. That relaxed the cell's atoms again at its volume, to 0.003 eV/Å, and found its force constants by perturbation theory, at 500 eV and Γ. They were interpolated to 4×4×4 wavevectors, with the long-ranged forces of the Born charges. A mode's diffusivity sums its couplings to the others by the heat flux, and we gave that sum's delta function a Gaussian's standard deviation of 1 meV, which is four spacings of the lower half of the modes. The modes have Bose–Einstein statistics, and the structure is frozen at every temperature. Anharmonicity, the long free paths of sound waves, any electrons' heat and a film's interfaces are left out.", "known_error": "It usually reads low, and it failed its check on films. For about 55 bulk oxide glasses at room temperature, it gave a median 0.8 of the measured value, and 0.65 to 1.1 for eight in ten. About a quarter of those were measured as diffusivities, which we multiplied by our own heat capacities. For 19 oxide and nitride films the median was 0.8 too, but that range was 0.5 to 1.6, and it predicted the changes between one laboratory's films no better than assuming none. In–Zn and In–Ga–Zn oxides read 0.45 to 0.75, and no oxide of Hf or Zr could be checked. Other temperatures are nearly unchecked, and the cold values can be much lower still, as Si₃N₄'s was at 100 K.", "at_300_k_w_per_m_k": 0.732, "along_x_y_and_z_at_300_k_w_per_m_k": [0.693, 0.795, 0.709], "by_temperature_w_per_m_k": {"100 K": 0.388, "150 K": 0.516, "200 K": 0.61, "250 K": 0.68, "300 K": 0.732, "400 K": 0.8, "500 K": 0.84, "600 K": 0.864}}, "dielectric_response": {"method": "Perturbation theory in r²SCAN+rVV10 by our DFT code, on a shifted 2×2×2 mesh, with the ions' part from the harmonic modes at Γ. One soft mode can dominate that part in a cell.", "known_error": "These weren't themselves checked against measurements. In 356 oxide cells both constants were a median 2% above those of a method in VASP, whose static constant erred by about 25% against measured oxides. That one was 1.6 to 1.8 times too high for five of nine films with much La or Zr, and only 0.4 to 0.6 of the four highest measured constants, those of Nb₂O₅, SrTa₂O₆, LaLuO₃ and a bismuth borate.", "electronic_dielectric_constant": 4.15, "static_dielectric_constant": 17.6, "mean_born_charges_e": {"Hf": 5.25, "O": -2.45, "Ta": 5.65}}, "run_times": ["r²SCAN+rVV10 relaxation, perturbation theory with a field and Allen–Feldman sums in our DFT code (103 atoms): 719 s on 16 vCPUs (AMD EPYC)."]}